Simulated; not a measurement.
{"formula": "HgAl2Se4", "space_group": "I-4", "property": "phonon spectrum", "method": {"name": "harmonic phonons by finite displacements in r²SCAN", "program": "The DFT code for the forces and phonopy 4.13 for the interpolation, with our own scripts for the force constants and sums", "known_error": "In our tests of r²SCAN on insulators without moments, the highest optical frequency at Γ, without any longitudinal shift, was typically 1.3% from the measured one (91 crystals) and the entropy at 298 K 1.2% (62), with nine in ten within about 6 and 4%, but one soft polar mode was 30% too low."}, "notes": ["The force constants are from frozen waves at 4 distinct wavevectors, on a superlattice that is at least 11 Å across.", "The LO–TO splitting is from Born charges and ε∞ found by perturbation theory with r²SCAN.", "The optical frequencies at Γ are without the shift of the longitudinal modes.", "The sums over the modes are given whether or not the crystal survives to each temperature, and leave out anharmonicity and thermal expansion.", "An instability between the calculated wavevectors could be missed, as could a weak one to a uniform strain.", "The Debye temperature is that of a Debye spectrum with the same mean frequency, and can lie far from the usual one, which rests on the sound waves.", "The dispersion's lines are in the reciprocal axes of the conventional cell, and run from Γ up to the wave that doubles the primitive cell. A point with * is interpolated, which is least sure for the lowest branches, and can make a real mode imaginary. At ζ = 0 the longitudinal modes have their shift for that direction.", "Wavevectors q are in the reciprocal axes of the conventional cell.", "The values leave out spin–orbit coupling.", "The remaining notes are on the crystal's structure and ground state.", "The gap in r²SCAN is typically 20 to 30% too narrow, by our tests.", "With spin–orbit coupling a gap in r²SCAN is usually too narrow, so it needn't be nearer the real one than the gap without."], "caution": "The crystal's structure or ground state is in some doubt; see the notes after the results.", "values": {"has_imaginary_modes": false, "highest_frequency_cm-1": 396, "optical_frequencies_at_gamma_cm-1": [50, 50, 53, 118, 118, 130, 133, 157, 157, 177, 177, 212, 310, 332, 332, 365, 365, 374], "highest_longitudinal_frequency_at_gamma_cm-1": 392, "frequencies_at_zone_boundary_cm-1": {"q = (1/2, 0, 1/2)": [32, 43, 49, 57, 72, 87, 100, 111, 128, 141, 147, 155, 176, 184, 203, 312, 333, 349, 365, 372, 390], "q = (0, 0, 1)": [34, 34, 41, 78, 78, 93, 100, 100, 111, 144, 152, 152, 165, 185, 200, 328, 328, 343, 383, 385, 385], "q = (1/2, 1/2, 0)": [36, 36, 38, 61, 78, 78, 85, 107, 134, 144, 150, 153, 172, 195, 200, 310, 345, 353, 355, 371, 396]}, "dispersion_cm-1": {"(ζ, 0, 0)": {"ζ = 0": [0, 0, 0, 50, 53, 57, 118, 119, 130, 133, 157, 164, 177, 177, 212, 309, 332, 343, 365, 374, 392], "ζ = 1/4*": [25, 30, 41, 52, 62, 63, 108, 114, 131, 135, 149, 163, 178, 181, 210, 309, 333, 344, 367, 370, 391], "ζ = 1/2*": [33, 43, 48, 61, 73, 85, 98, 108, 130, 140, 143, 161, 174, 185, 202, 312, 333, 350, 364, 371, 390], "ζ = 3/4*": [39, 40, 42, 70, 75, 92, 97, 104, 122, 144, 151, 154, 167, 187, 199, 322, 330, 345, 373, 379, 388], "ζ = 1": [34, 34, 41, 78, 78, 93, 100, 100, 111, 144, 152, 152, 165, 185, 200, 328, 328, 343, 383, 385, 385]}, "(ζ, ζ, 0)": {"ζ = 0": [0, 0, 0, 50, 53, 57, 118, 119, 130, 133, 157, 164, 177, 177, 212, 309, 332, 343, 365, 374, 392], "ζ = 1/8*": [20, 23, 32, 51, 56, 58, 112, 115, 132, 133, 155, 159, 179, 180, 211, 309, 333, 344, 367, 372, 390], "ζ = 1/4*": [33, 36, 45, 57, 65, 70, 101, 108, 133, 136, 152, 152, 181, 184, 209, 309, 336, 346, 367, 372, 387], "ζ = 3/8*": [35, 39, 42, 61, 71, 81, 89, 106, 134, 141, 150, 151, 176, 190, 205, 310, 341, 350, 361, 372, 391], "ζ = 1/2": [36, 36, 38, 61, 78, 78, 85, 107, 134, 144, 150, 153, 172, 195, 200, 310, 345, 353, 355, 371, 396]}, "(0, 0, ζ)": {"ζ = 0": [0, 0, 0, 50, 50, 57, 118, 118, 132, 133, 157, 157, 177, 184, 212, 332, 332, 341, 365, 365, 386], "ζ = 1/4*": [17, 17, 26, 52, 52, 59, 116, 116, 126, 138, 156, 156, 176, 183, 211, 331, 331, 342, 369, 369, 385], "ζ = 1/2*": [28, 28, 39, 60, 60, 70, 111, 111, 119, 141, 155, 155, 172, 183, 207, 329, 329, 342, 376, 376, 384], "ζ = 3/4*": [33, 33, 41, 71, 71, 86, 104, 104, 114, 143, 153, 153, 167, 184, 203, 328, 328, 343, 383, 383, 383], "ζ = 1": [34, 34, 41, 78, 78, 93, 100, 100, 111, 144, 152, 152, 165, 185, 200, 328, 328, 343, 383, 385, 385]}}, "density_of_states": {"bin_width_cm-1": 20, "percent_of_modes": [0, 8, 8, 8, 7, 6, 6, 12, 5, 5, 4, 0, 0, 0, 0, 4, 5, 6, 9, 5]}, "mean_frequency_cm-1": 181, "mean_frequency_by_element_cm-1": {"Hg": 60, "Al": 309, "Se": 147}, "debye_temperature_of_the_mean_frequency_K": 347, "widest_gap_cm-1": 96, "branch_groups": [{"branches": 15, "range_cm-1": [0, 212], "kinetic_energy_percent": {"Se": 73, "Hg": 20}}, {"branches": 6, "range_cm-1": [308, 396], "kinetic_energy_percent": {"Al": 82, "Se": 18}}], "zero_point_energy_meV_per_atom": 33.6, "vibrational_free_energy_meV_per_atom": {"50 K": 32, "100 K": 27, "200 K": 5, "298 K": -27, "600 K": -169, "1000 K": -415}, "vibrational_entropy_J_per_K_mol_atoms": {"50 K": 6.1, "100 K": 14.5, "200 K": 27.2, "298 K": 36.0, "600 K": 52.6, "1000 K": 65.2}, "isochoric_heat_capacity_J_per_K_mol_atoms": {"50 K": 8.8, "100 K": 15.3, "200 K": 21.0, "298 K": 22.9, "600 K": 24.4, "1000 K": 24.7}, "isochoric_specific_heat_at_298_K_J_per_g_K": 0.281, "mean_on_site_force_constant_N_per_m": {"Hg": 68, "Al": 169, "Se": 129}, "rms_displacement_along_one_axis_at_298_K_Å": {"Hg": 0.143, "Al": 0.105, "Se": 0.108}, "rms_displacement_along_one_axis_at_0_K_Å": {"Hg": 0.043, "Al": 0.053, "Se": 0.045}, "rms_displacement_by_axis_at_298_K_Å": {"Hg": {"c": 0.154, "perpendicular to c": 0.138}, "Al": {"c": 0.102, "perpendicular to c": 0.107}, "Se": {"c": 0.109, "perpendicular to c": 0.108}}}, "structure": {"cell": {"a": 5.811, "c": 10.819}, "sites": [["Hg", "2a", 0, 0, 0], ["Al", "2b", 0, 0, 0.5], ["Al", "2c", 0, 0.5, 0.25], ["Se", "8g", 0.2279, 0.2307, 0.6377]], "relaxed_in": "r²SCAN", "starting_structure": "a measured one from the Crystallography Open Database"}, "ground_state": {"method": "r²SCAN", "program": "dft", "energy_above_hull_meV_per_atom": 0, "magnetic_order": "none"}, "notes_on_the_results": {"notes": ["The zone's boundary is listed only where a wave doubles the cell. The softest mode there has 72% of its kinetic energy on Hg and 24% on Se, and moves the atoms mostly along c. Hg moves furthest.", "The remaining notes are on the crystal's structure and ground state.", "Learned potentials relaxed some other structures of this formula and put them higher, and DFT didn't calculate them, so one may still be lower."]}, "run_times": {"this_property": ["r²SCAN single point, 13 runs (7 atoms, 128 k-points): 12 to 23 s each on 4 vCPUs (AMD EPYC), summing to 4.1 min.", "r²SCAN single point, 38 runs (14 atoms, 64 k-points): 11 to 45 s each on 16 vCPUs (AMD EPYC), summing to 8.6 min.", "r²SCAN DFPT permittivity and Born charges with their ground state (7 atoms, 75 k-points, 7×7×7 k-mesh for the density and further k-points of its own for the field's response): 35 s on 16 vCPUs (AMD EPYC).", "phonopy, phonon spectrum and thermal properties from given force constants (7 atoms): 3 s on 4 vCPUs (AMD EPYC).", "phonopy, phonon density of states from given force constants (7 atoms): 2 s on 4 vCPUs (AMD EPYC).", "phonopy, phonon dispersion from given force constants (7 atoms): 2 s on 4 vCPUs (AMD EPYC).", "Together these used 2.7 vCPU-hours."]}}